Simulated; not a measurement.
{"formula": "SrRh4Ge6", "space_group": "I-42m", "property": "electric field gradients and quadrupole couplings", "method": {"name": "r²SCAN", "program": "dft", "known_error": "In our tests on 74 crystals, 83 quadrupole couplings of various elements lay typically 10% from the measured ones, and within 25% four times in five, though small ones can be far off."}, "notes": ["The gradients are for atoms at rest. Vzz is the tensor's principal value of largest size. A coupling is the size of eQVzz/h, for the isotope's tabulated quadrupole moment Q (Stone, IAEA, INDC(NDS)-0833, 2021). A site's number counts its element's sites in the structure's order."], "caution": "Some of these results are doubtful; see the notes after them.", "values": {"sites": {"Sr": {"Vzz_1e21_V_per_m2": 8.3, "asymmetry": 0.0, "isotope": "87Sr", "quadrupole_coupling_size_MHz": 61.2, "highest_NQR_line_MHz": 10.2}, "Rh": {"Vzz_1e21_V_per_m2": 5.69, "asymmetry": 0.7}, "Ge1": {"Vzz_1e21_V_per_m2": 18.8, "asymmetry": 0.16, "Vzz_axis": "along c", "isotope": "73Ge", "quadrupole_coupling_size_MHz": 88.9, "highest_NQR_line_MHz": 14.8}, "Ge2": {"Vzz_1e21_V_per_m2": -16.3, "asymmetry": 0.18, "Vzz_axis": "towards a neighbouring Rh", "isotope": "73Ge", "quadrupole_coupling_size_MHz": 77.2, "highest_NQR_line_MHz": 12.8}}}, "structure": {"cell": {"a": 6.625, "c": 8.964}, "sites": [["Sr", "2a", 0, 0, 0], ["Rh", "8i", 0.1755, 0.1755, 0.4109], ["Ge", "4c", 0, 0.5, 0], ["Ge", "8i", 0.1755, 0.1755, 0.6937]], "relaxed_in": "r²SCAN", "starting_structure": "a calculated one from the Open Quantum Materials Database"}, "ground_state": {"method": "r²SCAN", "program": "dft", "energy_above_hull_meV_per_atom": 35, "magnetic_order": "none"}, "notes_on_the_results": {"notes": ["By Löwdin's projections, Ge1's p orbital along the axis of Vzz holds 0.64 electrons, and the two across it 0.98 each on average; Ge2's p orbital along the axis of Vzz holds 1.03 electrons, and the two across it 0.80 each on average. These counts move charge from anions to cations, so they compare only between sites with like neighbours, and to about 0.03 electron. In our tests such counts followed large changes of a gradient, but not always those of about 10%.", "At Sr and Rh, a coarser mesh of k-points may change the gradient by up to a quarter, or by 0.04 × 10²¹ V/m² where it is small."]}, "run_times": {"this_property": ["r²SCAN single point with electric field gradients (11 atoms, 10×10×10 k-mesh): 16 s on 16 vCPUs (AMD EPYC).", "r²SCAN single point with electric field gradients (11 atoms, 8×8×8 k-mesh): 28 s on 4 vCPUs (AMD EPYC).", "r²SCAN single point (11 atoms, 8×8×8 k-mesh): 48 s on 4 vCPUs (AMD EPYC).", "Together these used 9.3 vCPU-minutes."]}}